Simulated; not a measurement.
{"formula": "Fr2MnBr6", "space_group": "Fm-3m", "property": "magnetocrystalline anisotropy and orbital moments", "method": {"name": "r²SCAN with spin–orbit coupling, in the projected form, by second variation", "program": "dft", "known_error": "On insulators with first-row d³ or high-spin d⁵ ions in our tests, it missed the measured anisotropy by up to 0.35 meV per magnetic atom. On eight of those in the DFT code, second variation missed by up to 0.13 meV, which was half of that crystal's measured value, and gave the wrong sign for one with a tiny anisotropy. r²SCAN has no unique form for spins that can tilt. On 60 random magnets with small cells, in the DFT code but with older PAW data and coarser k-meshes, the spin–orbit part in its multicollinear form, which we trust less, differed from the projected form's by a median of 21%, and had the other sign for 6. In the projected form, second variation came within 10% of self-consistent runs for 56 of the 58 of those that had both."}, "notes": ["In the calculated order, spins are opposed in half of the Mn–Mn pairs at 7.57 Å and in all at 10.70 Å. The real crystal's pattern can be another.", "With so heavy an element, second variation can be a third off a self-consistent result.", "The anisotropy is for 0 K, and includes the dipolar energy. We haven't tested the orbital moments against measurements.", "The remaining notes are on the crystal's structure and ground state.", "Nearly all the compounds of Fr from which the hull is built are copies of like elements' compounds, so a missing competing phase is likelier than usual.", "In our tests on five chlorides and bromides, the gap in r²SCAN with a U was up to 1.5 eV too narrow.", "r²SCAN+U+rVV10 can choose the wrong magnetic order, or give one to a crystal that really has none."], "values": {"anisotropy_constant_MJ_per_m3": 0.0089, "anisotropy_energy_meV_per_magnetic_atom": 0.017, "easy_axis": "[1 1 −1]", "direction_is_clear_of_the_known_error": false, "orbital_moments_μB": {"spins along [1 1 −1]": {"Mn": 0.047, "Br": 0.012}, "spins along [1 −1 0]": {"Mn": 0.047, "Br": 0.012}}}, "structure": {"cell": {"a": 10.704}, "sites": [["Fr", "8c", 0.25, 0.25, 0.25], ["Mn", "4a", 0, 0, 0], ["Br", "24e", 0.2326, 0, 0]], "relaxed_in": "r²SCAN+U+rVV10 (U = 1.7 eV on Mn)", "starting_structure": "a guess, made by putting other elements into another crystal's structure, with its cell estimated from like compounds, by learned potentials and a fit to DFT's volumes"}, "ground_state": {"method": "r²SCAN+U+rVV10", "program": "dft", "energy_above_hull_meV_per_atom": 34, "magnetic_order": "antiferromagnetic"}, "notes_on_the_results": {"notes": ["Spin–orbit coupling is added to the collinear state by second variation. In r²SCAN the spin moments within atomic spheres are Mn ±3.24, Br ±0.05 μB. This calculation leaves out the U, so its moments and gap differ from the ground state's. Without spin–orbit coupling, and on a rough k-mesh, the gap is about 0.8 eV.", "The easy axis comes out as [1 1 −1]. Spins at right angles to it, along [1 −1 0], cost 0.0171 meV per magnetic atom more, so K = 0.0089 MJ/m³, to within about 0.0005 from the k-points and their smearing. K is less than semilocal functionals usually miss by in an insulator, so which direction is easier isn't settled. The order has less symmetry than the crystal, and this is for the domain whose spins are reversed by the shortest step along [110] and kept by that along [011].", "In meV per magnetic atom, the energy along [1 −1 0] less that along [1 1 −1] is made of +0.0263 from spin–orbit coupling in second variation and −0.0091 from the dipolar fields between the atoms (without a sample's shape). Half the change in each element's spin–orbit energy is Fr −0.0043, Mn +0.0073, Br +0.0283. That splits what two elements cause together equally between them, and would add up to the first part if second order were exact.", "Orbital moments are means over a site's atoms, projected on orthogonalised (Löwdin) atomic orbitals, in second variation, and positive where parallel to the atom's spin.", "The dipolar part is summed over the spin density of the run without spin–orbit coupling. It leaves out each atom's field on itself, taking an atom to be all the points that lie nearest to it. With touching spheres as the atoms, it would be −0.0092 meV per magnetic atom, in place of −0.0091.", "In its projected form, r²SCAN sees the spin density only along the direction that is being tested, so a tilt of the spins away from that direction has no exchange field.", "The finest k-mesh has 288 points, with a smearing of 0.05 eV. The directions are compared by their free energies at that smearing. The PAW data and the cutoff, of 528 eV, are the defaults of the DFT code."]}, "run_times": {"this_property": ["r²SCAN single point (18 atoms, 36 k-points, spin-polarised): 41 s on 8 vCPUs (Intel Xeon).", "NumPy and SciPy, dipolar sum over the spin density: 25 s on 8 vCPUs (Intel Xeon).", "r²SCAN single point with force-theorem magnetic anisotropy, continued from the converged state, 2 runs (18 atoms, 36 k-points, spin-polarised): 1.7 min and 4.6 min (288-point k-mesh for the non-self-consistent bands) on 8 vCPUs (Intel Xeon).", "Together these used 59 vCPU-minutes."]}}